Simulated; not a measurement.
{"formula": "C28H20Br2HgN8O2", "space_group": "P-1", "property": "point defect", "of": {"defect": "F on O's site"}, "method": {"name": "HSE06 supercell at one k-point, with the atoms held where r²SCAN+rVV10 left them after a search in PBEsol, and corrected for its size", "program": "VASP 6.6.1, with our DFT code for the band gap and the permittivities, and pydefect 0.10.1 for the correction"}, "notes": ["Charges from +1 to −1 were calculated, in a supercell of 183 atoms whose images lie 11.4 Å apart. There, at one mean-value k-point, away from Γ, VASP relaxed ten defect structures with PBEsol, and then, with r²SCAN+rVV10, the best at each charge that the defect held. A relaxation stops, often at its first step in the second functional, once it is predicted to gain under 4 meV more in the first or 8 meV in the second, and that gain is counted. One that runs out of steps may have up to 50 meV left. The size correction (after Kumagai and Oba) uses a static permittivity of 3.6 to 5.6 by axis.", "Only the nearest neighbours are listed, so longer bonds may be left out.", "The remaining notes are on the crystal's structure and ground state.", "The gap in r²SCAN+rVV10 is typically 20 to 30% too narrow, by our tests."], "caution": "Some of these results are doubtful; see the notes after them.", "values": {"host_band_gap_eV": 2.5, "stable_charges": [1, 0], "further_charges_may_be_stable": true, "transition_levels": [{"charges": "+1/0", "above_valence_band_eV": 0.93, "below_conduction_band_eV": 1.57}]}, "structure": {"cell": {"a": 3.8, "b": 12.009, "c": 14.173, "alpha": 99.27, "beta": 90.89, "gamma": 90.61}, "sites": [["Hg", "1a", 0, 0, 0], ["C", "2i", -0.0024, 0.8959, 0.6616], ["C", "2i", 0.0158, 0.5637, 0.8015], ["C", "2i", 0.0369, 0.4776, 0.7216], ["C", "2i", 0.0421, 0.3037, 0.5709], ["C", "2i", 0.0741, 0.0953, 0.2415], ["C", "2i", 0.1016, 0.6321, 0.2733], ["C", "2i", 0.1281, 0.2075, 0.4042], ["C", "2i", 0.1332, 0.458, 0.1156], ["C", "2i", 0.1922, 0.4943, 0.6354], ["C", "2i", 0.1998, 0.4078, 0.5597], ["C", "2i", 0.1856, 0.0793, 0.7841], ["C", "2i", 0.2459, 0.6524, 0.1865], ["C", "2i", 0.2612, 0.5671, 0.1095], ["C", "2i", 0.2711, 0.0676, 0.6877], ["O", "2i", 0.3143, 0.2773, 0.3738], ["N", "2i", 0.0174, 0.2131, 0.4955], ["N", "2i", 0.0203, 0.9971, 0.8191], ["N", "2i", 0.1011, 0.717, 0.3494], ["N", "2i", 0.177, 0.9758, 0.6264], ["H", "2i", 0.1246, 0.8547, 0.4912], ["H", "2i", 0.1226, 0.6467, 0.7965], ["H", "2i", 0.1495, 0.3911, 0.0546], ["H", "2i", 0.2079, 0.1627, 0.2131], ["H", "2i", 0.2536, 0.1546, 0.8344], ["H", "2i", 0.3055, 0.5762, 0.63], ["H", "2i", 0.3144, 0.4175, 0.4924], ["H", "2i", 0.3432, 0.7363, 0.1818], ["H", "2i", 0.3736, 0.5843, 0.0435], ["H", "2i", 0.4214, 0.1331, 0.661], ["Br", "2i", 0.5657, 0.1709, 0.0259]], "relaxed_in": "r²SCAN+rVV10", "starting_structure": "a measured one from the Crystallography Open Database"}, "ground_state": {"method": "r²SCAN+rVV10", "program": "our DFT code", "energy_above_hull_meV_per_atom": 231, "magnetic_order": "none"}, "notes_on_the_results": {"notes": ["VASP then ran HSE06 on two of the defect's structures and on the perfect cell, with the atoms held. Those are the states that were stable in r²SCAN or might become so, and the hybrid hasn't tested any other charge. The valence-band top is the perfect cell's highest level, moved by r²SCAN's step from its k-point to the true top, and the gap of 2.5 eV is HSE06's by our DFT code. These values leave out spin–orbit coupling, which hardly changes the ground state's gap.", "As the Fermi level rises through the gap, the defect's charge goes from +1 to 0. (+1/0) lies 0.93 eV above the valence-band top and 1.57 eV below the conduction-band bottom. No negative state was found to be stable in the gap.", "Counting from the valence-band top, the study from r²SCAN+rVV10's energies, in the same gap, has (+1/0) at 0.85 eV.", "At a charge of +1, it has 1 C at 1.32 Å, where O had 1 C at 1.23 Å, and lies 0.4 Å off the site. At a charge of 0, with one unpaired electron and 53% of the atoms' spin on two C and one N, it has 1 C at 1.34 Å, where O had 1 C at 1.23 Å.", "At a charge of −1 the extra electrons spread widely from each of the search's usual starting structures that settled in PBEsol, whose conduction band lies too low. So three distorted starting structures were relaxed again at a k-point where that band lies 0.09 eV higher. None gave a settled structure with those electrons localised in the gap. A DX centre isn't ruled out.", "HSE06 often makes so wide a gap too narrow, by a few tenths of an eV or, in the widest, by over 2 eV, so levels may lie further from one edge or both than is given, and one just inside the true gap may be missed.", "The remaining notes are on the crystal's structure and ground state.", "The crystal's relaxation moved far from the starting structure.", "Its volume ends 7% smaller than in the measured structure from which it began. The calculation leaves out thermal and zero-point expansion."], "on_the_method": {"known_error": "Twenty donors' levels were 0.13 eV from measured ones on average, but the eight deeper than 0.1 eV were 0.3 off and the worst 1.2."}}, "run_times": {"this_property": ["Our DFT code, r²SCAN single point, 2 runs (61 atoms): 10 s (16 k-points) and 21 s (72 k-points) on 16 vCPUs.", "Our DFT code, r²SCAN single point with band energies, 3 runs (61 atoms): from 17 s (16 k-points, bands at 30 k-points) to 30 s (16 k-points, bands at 71 k-points) on 16 vCPUs, summing to 73 s.", "Our DFT code, HSE06 single point with band energies (61 atoms, 20 k-points, bands at 2 k-points): 9.7 min on 32 vCPUs (Intel Xeon).", "Our DFT code, r²SCAN DFPT Γ-point phonons, permittivity and Born charges with their ground state (61 atoms, 24 k-points, further k-points of its own for the field's response): 3.3 min on 16 vCPUs (AMD EPYC).", "Our DFT code, r²SCAN DFPT Γ-point phonons with their ground state (61 atoms, 108 k-points): 51 min on 16 vCPUs (Intel Xeon).", "pydefect, finite-size charge corrections, 10 runs: 2 to 3 s each on 4 vCPUs, summing to 28 s.", "Its runs, timed or not, include those on the perfect crystal, and the semilocal search for the defect's structures."]}}